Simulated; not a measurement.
{"formula": "CuV2O6", "space_group": "C2/m", "property": "infrared spectrum", "method": {"name": "r²SCAN, from the harmonic vibrations at Γ and the Born charges, with those charges from Berry phases, and with the electronic permittivity in HSE06", "program": "dft", "known_error": "In our tests of r²SCAN on 200 measured infrared and Raman lines of 41 crystals, half of the frequencies were within 1.6% and nine in ten within 7%, soft ones worst, but no intensity was compared with a measurement; none of those tests was on a magnet."}, "notes": ["In our tests HSE06's electronic permittivity was 5% below the measured one in MnO, and 7 to 25% below PBEsol+U's in four oxides.", "By symmetry, the optical modes are 8Ag + 4Bg, seen in Raman spectra alone; and 4Au + 8Bu, seen in infrared spectra alone.", "Only a few kinds of bond are examined in naming a mode's motion, so it may also stretch others.", "The lines are at their harmonic, transverse frequencies. Stability away from Γ wasn't calculated. Intensities are areas, averaged over directions and for a mole of the formula as it's written. A relative one has the largest as 100, and is null where symmetry forbids the line. Brackets give the direction of the field that is absorbed. Only the main shares of the kinetic energy are given.", "The remaining notes are on the crystal's structure and ground state.", "r²SCAN can choose the wrong magnetic order, or give one to a crystal that really has none."], "caution": "The crystal's structure or ground state is in some doubt; see the notes after the results.", "values": {"infrared_active_lines": 12, "strongest_line_cm-1": 523, "its_intensity_km_per_mol": 4381, "total_intensity_km_per_mol": 11541, "highest_polar_longitudinal_frequency_cm-1": 988, "lines": [{"frequency_cm-1": 116, "symmetry": "Bg", "relative_intensity": null, "raman_active": true, "kinetic_energy": "O 60%, V 40%"}, {"frequency_cm-1": 120, "symmetry": "Au (∥ b)", "relative_intensity": 0, "raman_active": false, "kinetic_energy": "Cu 73%, V 21%"}, {"frequency_cm-1": 149, "symmetry": "Ag", "relative_intensity": null, "raman_active": true, "kinetic_energy": "V 52%, O 48%"}, {"frequency_cm-1": 151, "symmetry": "Bu (⊥ b)", "relative_intensity": 4, "raman_active": false, "kinetic_energy": "Cu 73%, O 17%"}, {"frequency_cm-1": 198, "symmetry": "Bu (⊥ b)", "relative_intensity": 6, "raman_active": false, "kinetic_energy": "O 60%, Cu 33%"}, {"frequency_cm-1": 224, "symmetry": "Ag", "relative_intensity": null, "raman_active": true, "kinetic_energy": "O 81%, V 19%"}, {"frequency_cm-1": 250, "symmetry": "Bg", "relative_intensity": null, "raman_active": true, "kinetic_energy": "O 66%, V 34%"}, {"frequency_cm-1": 282, "symmetry": "Bu (⊥ b)", "relative_intensity": 1, "raman_active": false, "kinetic_energy": "O 83%"}, {"frequency_cm-1": 287, "symmetry": "Bg", "relative_intensity": null, "raman_active": true, "kinetic_energy": "O 78%, V 22%"}, {"frequency_cm-1": 301, "symmetry": "Ag", "relative_intensity": null, "raman_active": true, "kinetic_energy": "O 83%, V 17%"}, {"frequency_cm-1": 302, "symmetry": "Au (∥ b)", "relative_intensity": 20, "raman_active": false, "kinetic_energy": "O 72%, V 24%"}, {"frequency_cm-1": 313, "symmetry": "Au (∥ b)", "relative_intensity": 0, "raman_active": false, "kinetic_energy": "O 100%"}, {"frequency_cm-1": 365, "symmetry": "Ag", "relative_intensity": null, "raman_active": true, "kinetic_energy": "O 51%, V 49%"}, {"frequency_cm-1": 383, "symmetry": "Bu (⊥ b)", "relative_intensity": 2, "raman_active": false, "kinetic_energy": "O 77%, V 21%"}, {"frequency_cm-1": 442, "symmetry": "Ag", "relative_intensity": null, "raman_active": true, "kinetic_energy": "O 87%"}, {"frequency_cm-1": 444, "symmetry": "Bu (⊥ b)", "relative_intensity": 4, "raman_active": false, "kinetic_energy": "O 64%, Cu 33%"}, {"frequency_cm-1": 523, "symmetry": "Au (∥ b)", "relative_intensity": 100, "raman_active": false, "kinetic_energy": "O 85%, V 15%", "motion": "stretches V–O"}, {"frequency_cm-1": 524, "symmetry": "Ag", "relative_intensity": null, "raman_active": true, "kinetic_energy": "O 95%"}, {"frequency_cm-1": 531, "symmetry": "Bu (⊥ b)", "relative_intensity": 19, "raman_active": false, "kinetic_energy": "O 68%, V 30%"}, {"frequency_cm-1": 736, "symmetry": "Bg", "relative_intensity": null, "raman_active": true, "kinetic_energy": "O 96%", "motion": "stretches V–O"}, {"frequency_cm-1": 799, "symmetry": "Bu (⊥ b)", "relative_intensity": 76, "raman_active": false, "kinetic_energy": "O 73%, V 27%", "motion": "stretches V–O"}, {"frequency_cm-1": 824, "symmetry": "Ag", "relative_intensity": null, "raman_active": true, "kinetic_energy": "O 73%, V 27%", "motion": "stretches V–O"}, {"frequency_cm-1": 866, "symmetry": "Bu (⊥ b)", "relative_intensity": 30, "raman_active": false, "kinetic_energy": "O 85%", "motion": "stretches V–O"}, {"frequency_cm-1": 937, "symmetry": "Ag", "relative_intensity": null, "raman_active": true, "kinetic_energy": "O 82%, V 18%", "motion": "stretches V–O"}]}, "structure": {"cell": {"a": 9.197, "b": 3.502, "c": 6.507, "beta": 109.03}, "sites": [["Cu", "2a", 0, 0, 0], ["V", "4i", 0.1985, 0, 0.6646], ["O", "4i", 0.0371, 0, 0.7337], ["O", "4i", 0.3034, 0, 0.4279], ["O", "4i", 0.3464, 0, 0.8919]], "relaxed_in": "r²SCAN", "starting_structure": "a calculated one from the Alexandria database"}, "ground_state": {"method": "r²SCAN", "program": "dft", "energy_above_hull_meV_per_atom": 8, "magnetic_order": "antiferromagnetic"}, "notes_on_the_results": {"notes": ["The Born charges, as means over directions and each element's atoms, are 2.43 for Cu, 5.23 for V and −2.15 for O. A line's dipole needn't follow from the mean Born charges, since their principal values run from 1.89 to 3.22 for Cu, from 4.04 to 6.32 for V and from −5.31 to −0.65 for O.", "The remaining notes are on the crystal's structure and ground state.", "The crystal lies 8 meV per atom above another structure of this formula, one from the Materials Project in space group P-1.", "Without a U, the gap in r²SCAN of a compound with moments on an open d shell can be several times too narrow."]}, "run_times": {"this_property": ["r²SCAN finite-difference Γ-point phonons with their ground state (18 atoms, 120 k-points, spin-polarised): 6.7 min on 16 vCPUs (Intel Xeon).", "r²SCAN single point with Berry-phase polarisation, 19 runs (18 atoms, 484 k-points, spin-polarised): 27 s to 4.5 min each on 16 vCPUs (Intel Xeon), summing to 37 min.", "HSE06 single point (18 atoms, 36 k-points, spin-polarised): 32 s on 16 vCPUs (Intel Xeon).", "HSE06 DFPT permittivity and Born charges with their ground state (18 atoms, 36 k-points, further k-points of its own for the field's response, spin-polarised): 7.7 min on 32 vCPUs (Intel Xeon).", "Together these used 16 vCPU-hours."]}}